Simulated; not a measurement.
{"series": "Permittivity and gap: perovskite CaMO₃, as a (110) film at 0% biaxial strain", "what_changes": "M", "about": "These values are gathered from the members' own records, and the series may have further members that aren't given here. A pair of members is compared in the methods that have both. The methods disagree on it if two put it in opposite orders, each by more than any stated margin, and it's otherwise too close to tell if one is within that margin. Signs are counted likewise. A percentage is null where the mean size is within the margin. Agreement between methods doesn't show that they're right.", "quantities": [{"quantity": "1000 over the static permittivity normal to the film", "methods_and_checks": [{"for": ["Hf", "Zr"], "about": "DFT in VASP at 0 K, in small ordered cells, from structures that the learned potential PET-MAD proposed. Each functional has its own relaxations. A ferroelectric cell's permittivity is that of one frozen domain. So a dopant or strain that makes it more polar can lower it here, and yet raise it at room temperature, by bringing the Curie point nearer. No such permittivity has a check against measurements. Of the checks against measurements that bear on such cells, r²SCAN+rVV10 passed 2 and missed 1, as the members' records say."}, {"for": ["Ti"], "about": "DFT in VASP at 0 K, in small ordered cells, from structures that the learned potential PET-MAD proposed. Each functional has its own relaxations. A ferroelectric cell's permittivity is that of one frozen domain. So a dopant or strain that makes it more polar can lower it here, and yet raise it at room temperature, by bringing the Curie point nearer. No such permittivity has a check against measurements. Of the checks against measurements that bear on such cells, r²SCAN+rVV10 passed 2 and missed 3, as the members' records say. Undoped CaTiO₃'s permittivity in r²SCAN+rVV10 is about 290 to 590 along its axes, against a measured 170 at room temperature (quoted by Železný and others)."}], "agreement": {"margin": 0.4, "all methods": {"on_each_pair's_order": {"agree": 3, "disagree": 0}}, "LDA against r²SCAN+rVV10": {"on_each_pair's_order": {"agree": 3, "disagree": 0}, "mean_difference": -0.633, "mean_absolute_difference_as_percent_of_the_mean_size": 13.9}}}, {"quantity": "1000 over the mean static permittivity", "methods_and_checks": [{"for": ["Hf", "Zr"], "about": "DFT in VASP at 0 K, in small ordered cells, from structures that the learned potential PET-MAD proposed. Each functional has its own relaxations. A ferroelectric cell's permittivity is that of one frozen domain. So a dopant or strain that makes it more polar can lower it here, and yet raise it at room temperature, by bringing the Curie point nearer. No such permittivity has a check against measurements. Of the checks against measurements that bear on such cells, r²SCAN+rVV10 passed 2 and missed 1, as the members' records say."}, {"for": ["Ti"], "about": "DFT in VASP at 0 K, in small ordered cells, from structures that the learned potential PET-MAD proposed. Each functional has its own relaxations. A ferroelectric cell's permittivity is that of one frozen domain. So a dopant or strain that makes it more polar can lower it here, and yet raise it at room temperature, by bringing the Curie point nearer. No such permittivity has a check against measurements. Of the checks against measurements that bear on such cells, r²SCAN+rVV10 passed 2 and missed 3, as the members' records say. Undoped CaTiO₃'s permittivity in r²SCAN+rVV10 is about 290 to 590 along its axes, against a measured 170 at room temperature (quoted by Železný and others)."}], "agreement": {"margin": 0.5, "all methods": {"on_each_pair's_order": {"agree": 3, "disagree": 0}}, "LDA against r²SCAN+rVV10": {"on_each_pair's_order": {"agree": 3, "disagree": 0}, "mean_difference": -0.0667, "mean_absolute_difference_as_percent_of_the_mean_size": 10.4}}}, {"quantity": "the permittivity between fields of ±1 MV/cm normal to the film", "methods_and_checks": [{"for": ["Hf", "Zr"], "about": "DFT in VASP at 0 K, in small ordered cells, from structures that the learned potential PET-MAD proposed. Each functional has its own relaxations. For such cells it has no check against measurements."}, {"for": ["Ti"], "about": "DFT in VASP at 0 K, in small ordered cells, from structures that the learned potential PET-MAD proposed. Each functional has its own relaxations. Of the checks against measurements that bear on such cells, r²SCAN+rVV10 passed none and missed 1, as the members' records say."}], "agreement": {"margin": 4.5, "all methods": {"on_each_pair's_order": {"agree": 3, "disagree": 0}}, "LDA against r²SCAN+rVV10": {"on_each_pair's_order": {"agree": 3, "disagree": 0}, "mean_difference": -13.9, "mean_absolute_difference_as_percent_of_the_mean_size": 21.2}}}, {"quantity": "the gap, in eV", "methods_and_checks": ["DFT in VASP at 0 K, in small ordered cells, from structures that the learned potential PET-MAD proposed. Each functional has its own relaxations, but for the hybrids and any G₀W₀, which are on the r²SCAN+rVV10 structures. Of the checks against measurements that bear on such cells, HSE06 passed 1 and missed none, as the members' records say."], "agreement": {"margin": 0.02, "all methods": {"on_each_pair's_order": {"agree": 3, "disagree": 0}}, "LDA against r²SCAN+rVV10": {"on_each_pair's_order": {"agree": 3, "disagree": 0}, "mean_difference": -0.53, "mean_absolute_difference_as_percent_of_the_mean_size": 12.9}, "HSE06 against r²SCAN+rVV10": {"on_each_pair's_order": {"agree": 3, "disagree": 0}, "mean_difference": 1.12, "mean_absolute_difference_as_percent_of_the_mean_size": 27.2}, "dielectric-dependent hybrid against r²SCAN+rVV10": {"on_each_pair's_order": {"agree": 3, "disagree": 0}, "mean_difference": 1.39, "mean_absolute_difference_as_percent_of_the_mean_size": 33.9}}}]}